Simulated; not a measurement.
{"formula": "Ag3MgF7", "space_group": "C2/m", "property": "Bader charges", "method": {"name": "r²SCAN, with Bader's analysis of the density", "program": "our DFT code", "known_error": "In our tests on over 100 crystals, our DFT code's and VASP's mean charges of an element differed by 0.01 e in the median, and by about 0.3 e at most, in perchlorates, where our DFT code's match a calculation with all the electrons."}, "notes": ["Sites are numbered by element in the order of the structure's list, and are given only where an element's atoms differ by 0.05 e or more.", "A Bader charge is not an oxidation state: in a salt it's usually smaller, and in an alloy it also counts how the atoms share the space.", "Our own script averages the atoms' charges, and gives any maximum of the density on a bond between two like atoms of a non-metal or metalloid to those atoms.", "The remaining notes are on the crystal's structure and ground state.", "r²SCAN can choose the wrong magnetic order, or give one to a crystal that really has none."], "caution": "The crystal's structure or ground state is in some doubt; see the notes after the results.", "values": {"mean_charges_e": {"Ag": 1.12, "Mg": 1.79, "F": -0.73}, "charges_of_unlike_sites_e": {"Ag1": 0.86, "Ag2": 1.24, "F1": -0.67, "F2": -0.77, "F3": -0.73}, "mean_basin_volumes_Å3": {"Ag": 16.4, "Mg": 4.5, "F": 13.3}}, "structure": {"cell": {"a": 7.498, "b": 7.769, "c": 5.498, "beta": 113.63}, "sites": [["Ag", "2a", 0, 0, 0], ["Ag", "4h", 0, 0.2765, 0.5], ["Mg", "2b", 0, 0.5, 0], ["F", "2c", 0, 0, 0.5], ["F", "4i", 0.3342, 0, 0.2029], ["F", "8j", 0.1381, 0.3042, 0.2402]], "relaxed_in": "r²SCAN", "starting_structure": "a calculated one from the Alexandria database"}, "ground_state": {"method": "r²SCAN", "program": "our DFT code", "energy_above_hull_meV_per_atom": 74, "magnetic_order": "antiferromagnetic"}, "notes_on_the_results": {"notes": ["The remaining notes are on the crystal's structure and ground state.", "The crystal's relaxation began in space group Cm with 11 atoms in the primitive cell, and ended within 0.03 Å of the higher symmetry of space group C2/m.", "Started from a learned potential's guess instead, DFT relaxes the crystal into another form, with space group P-1 and 13.52 Å³ per atom, which is 5 meV per atom lower, and which the energy above the hull doesn't count.", "Without a U, the gap in r²SCAN of a compound with moments on an open d shell can be several times too narrow."]}, "run_times": {"this_property": ["Our DFT code, r²SCAN single point with Bader charges (11 atoms, 648 k-points, spin-polarised): 98 s on 16 vCPUs (AMD EPYC)."]}}